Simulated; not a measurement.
{"formula": "ZrTi2O6", "space_group": "Cm", "property": "infrared spectrum", "method": {"name": "r²SCAN, from the harmonic vibrations at Γ and the Born charges", "program": "dft", "known_error": "In our tests of r²SCAN on 200 measured infrared and Raman lines of 41 crystals, half of the frequencies were within 1.6% and nine in ten within 7%, soft ones worst, but no intensity was compared with a measurement."}, "notes": ["By symmetry, the optical modes are 16A′ + 8A″, seen in both Raman and infrared spectra.", "Only a few kinds of bond are examined in naming a mode's motion, so it may also stretch others.", "The lines are at their harmonic, transverse frequencies. Stability away from Γ wasn't calculated. Intensities are areas, averaged over directions and for a mole of the formula as it's written. A relative one has the largest as 100. Brackets give the direction of the field that is absorbed. Only the main shares of the kinetic energy are given.", "The remaining notes are on the crystal's structure and ground state.", "In a wide-gap oxide of Ti, V, Nb, Ta, Mo or W, the gap in r²SCAN is typically 0 to 15% below the measured edge of absorption, by our tests."], "values": {"infrared_active_lines": 24, "strongest_line_cm-1": 456, "its_intensity_km_per_mol": 2390, "total_intensity_km_per_mol": 15753, "highest_polar_longitudinal_frequency_cm-1": 878, "lines": [{"frequency_cm-1": 100, "symmetry": "A″ (∥ b)", "relative_intensity": 12, "raman_active": true, "kinetic_energy": "Zr 61%, O 19%, Ti 19%"}, {"frequency_cm-1": 146, "symmetry": "A′ (⊥ b)", "relative_intensity": 34, "raman_active": true, "kinetic_energy": "O 47%, Zr 46%"}, {"frequency_cm-1": 194, "symmetry": "A″ (∥ b)", "relative_intensity": 0, "raman_active": true, "kinetic_energy": "Ti 87%"}, {"frequency_cm-1": 199, "symmetry": "A′ (⊥ b)", "relative_intensity": 0, "raman_active": true, "kinetic_energy": "O 48%, Ti 48%"}, {"frequency_cm-1": 222, "symmetry": "A″ (∥ b)", "relative_intensity": 12, "raman_active": true, "kinetic_energy": "O 81%, Ti 17%"}, {"frequency_cm-1": 243, "symmetry": "A′ (⊥ b)", "relative_intensity": 22, "raman_active": true, "kinetic_energy": "O 82%"}, {"frequency_cm-1": 253, "symmetry": "A′ (⊥ b)", "relative_intensity": 53, "raman_active": true, "kinetic_energy": "O 57%, Zr 29%"}, {"frequency_cm-1": 264, "symmetry": "A″ (∥ b)", "relative_intensity": 59, "raman_active": true, "kinetic_energy": "O 72%, Ti 28%"}, {"frequency_cm-1": 283, "symmetry": "A′ (⊥ b)", "relative_intensity": 27, "raman_active": true, "kinetic_energy": "O 68%, Ti 24%"}, {"frequency_cm-1": 302, "symmetry": "A″ (∥ b)", "relative_intensity": 8, "raman_active": true, "kinetic_energy": "O 99%"}, {"frequency_cm-1": 304, "symmetry": "A′ (⊥ b)", "relative_intensity": 14, "raman_active": true, "kinetic_energy": "O 43%, Ti 38%, Zr 18%"}, {"frequency_cm-1": 356, "symmetry": "A′ (⊥ b)", "relative_intensity": 6, "raman_active": true, "kinetic_energy": "O 70%, Ti 25%"}, {"frequency_cm-1": 387, "symmetry": "A′ (⊥ b)", "relative_intensity": 31, "raman_active": true, "kinetic_energy": "O 67%, Ti 31%", "motion": "stretches Ti–O"}, {"frequency_cm-1": 403, "symmetry": "A′ (⊥ b)", "relative_intensity": 34, "raman_active": true, "kinetic_energy": "O 81%"}, {"frequency_cm-1": 423, "symmetry": "A′ (⊥ b)", "relative_intensity": 57, "raman_active": true, "kinetic_energy": "Ti 51%, O 43%", "motion": "stretches Ti–O"}, {"frequency_cm-1": 456, "symmetry": "A″ (∥ b)", "relative_intensity": 100, "raman_active": true, "kinetic_energy": "O 91%"}, {"frequency_cm-1": 493, "symmetry": "A′ (⊥ b)", "relative_intensity": 0, "raman_active": true, "kinetic_energy": "O 63%, Ti 36%"}, {"frequency_cm-1": 504, "symmetry": "A′ (⊥ b)", "relative_intensity": 12, "raman_active": true, "kinetic_energy": "O 91%"}, {"frequency_cm-1": 561, "symmetry": "A′ (⊥ b)", "relative_intensity": 73, "raman_active": true, "kinetic_energy": "O 92%", "motion": "stretches Ti–O"}, {"frequency_cm-1": 563, "symmetry": "A″ (∥ b)", "relative_intensity": 59, "raman_active": true, "kinetic_energy": "O 93%", "motion": "stretches Ti–O"}, {"frequency_cm-1": 617, "symmetry": "A′ (⊥ b)", "relative_intensity": 7, "raman_active": true, "kinetic_energy": "O 93%", "motion": "stretches Ti–O"}, {"frequency_cm-1": 691, "symmetry": "A′ (⊥ b)", "relative_intensity": 26, "raman_active": true, "kinetic_energy": "O 93%", "motion": "stretches Ti–O"}, {"frequency_cm-1": 702, "symmetry": "A″ (∥ b)", "relative_intensity": 0, "raman_active": true, "kinetic_energy": "O 97%", "motion": "stretches Ti–O"}, {"frequency_cm-1": 807, "symmetry": "A′ (⊥ b)", "relative_intensity": 10, "raman_active": true, "kinetic_energy": "O 94%", "motion": "stretches Ti–O"}]}, "structure": {"cell": {"a": 9.819, "b": 3.653, "c": 6.625, "beta": 118.86}, "sites": [["Zr", "2a", 0, 0, 0], ["Ti", "2a", 0.1547, 0, 0.6007], ["Ti", "2a", 0.7991, 0, 0.3573], ["O", "2a", 0.2382, 0, 0.3471], ["O", "2a", 0.3344, 0, 0.8723], ["O", "2a", 0.6215, 0, 0.0568], ["O", "2a", 0.6812, 0, 0.5496], ["O", "2a", 0.9464, 0, 0.2632], ["O", "2a", 0.9913, 0, 0.6725]], "relaxed_in": "r²SCAN", "starting_structure": "a calculated one from the Alexandria database"}, "ground_state": {"method": "r²SCAN", "program": "dft", "energy_above_hull_meV_per_atom": 45, "magnetic_order": "none"}, "notes_on_the_results": {"notes": ["The Born charges, as means over directions and each element's atoms, are 5.89 for Zr, 5.50 for Ti and −2.81 for O. A line's dipole needn't follow from the mean Born charges, since their principal values run from 4.12 to 6.42 for Ti and from −5.20 to −1.06 for O.", "The remaining notes are on the crystal's structure and ground state.", "Another structure of this formula, one from the Materials Project in space group P1, lies 12 meV per atom below the crystal."]}, "run_times": {"this_property": ["r²SCAN DFPT Γ-point phonons, permittivity and Born charges with their ground state (9 atoms, 108 k-points, further k-points of its own for the field's response): 14 s on 16 vCPUs (AMD EPYC)."]}}